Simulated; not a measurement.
{"formula": "Ba5Sr5Bi6", "space_group": "Amm2", "property": "electric field gradients and quadrupole couplings", "method": {"name": "r²SCAN+rVV10", "program": "dft", "known_error": "In our tests on 74 crystals, none a known magnet or with a U, 83 quadrupole couplings lay typically 10% from the measured ones, but small ones can be far off, and in four salts with nearly degenerate d orbitals Fe's Mössbauer splittings were mostly 1.6 to 3 times too large."}, "notes": ["The gradients are for atoms at rest. Vzz is the tensor's principal value of largest size. A coupling is the size of eQVzz/h, for the isotope's tabulated quadrupole moment Q (Stone, IAEA, INDC(NDS)-0833, 2021, and for Bi arXiv:2503.19488). A site's number counts its element's sites in the structure's order. The gradients are calculated with harder PAW data than usual, which can change the gradients at elements other than Bi by about a tenth.", "Spin–orbit coupling is left out, which can move the gradients at and beside Bi. In our tests it moved some heavy elements' by next to nothing, and Bi's in Bi₂Se₃ by over half.", "The gradients are those of the magnetic state, whose order, uneven filling of the orbitals or slight distortion can give a site a gradient or an asymmetry that the structure's symmetry forbids. Where it makes a site's atoms differ, the largest is given. An NQR line leaves out the hyperfine field of that order, which would split it."], "caution": "The crystal's structure or ground state is in some doubt; see the notes after the results.", "values": {"sites": {"Ba1": {"Vzz_1e21_V_per_m2": -7.69, "asymmetry": 0.4, "isotope": "137Ba", "quadrupole_coupling_size_MHz": 43.9, "highest_NQR_line_MHz": 22.5}, "Ba2": {"Vzz_1e21_V_per_m2": -7.43, "asymmetry": 0.17, "isotope": "137Ba", "quadrupole_coupling_size_MHz": 42.4, "highest_NQR_line_MHz": 21.3}, "Ba3": {"Vzz_1e21_V_per_m2": -6.9, "asymmetry": 0.32, "isotope": "137Ba", "quadrupole_coupling_size_MHz": 39.4, "highest_NQR_line_MHz": 20.0}, "Sr1": {"Vzz_1e21_V_per_m2": -4.37, "asymmetry": 0.78, "isotope": "87Sr", "quadrupole_coupling_size_MHz": 32.2, "highest_NQR_line_MHz": 5.1}, "Sr2": {"Vzz_1e21_V_per_m2": 1.17, "asymmetry": 0.17, "isotope": "87Sr", "quadrupole_coupling_size_MHz": 8.63, "highest_NQR_line_MHz": 1.44}, "Bi1": {"Vzz_1e21_V_per_m2": -23.3, "asymmetry": 0.72, "Vzz_axis": "along c (towards a neighbouring Ba)", "isotope": "209Bi", "quadrupole_coupling_size_MHz": 238, "highest_NQR_line_MHz": 38.0}, "Bi2": {"Vzz_1e21_V_per_m2": -17.7, "asymmetry": 0.5, "Vzz_axis": "along c (towards a neighbouring Sr)", "isotope": "209Bi", "quadrupole_coupling_size_MHz": 181, "highest_NQR_line_MHz": 29.5}, "Bi3": {"Vzz_1e21_V_per_m2": -22.1, "asymmetry": 0.34, "Vzz_axis": "towards a neighbouring Ba", "isotope": "209Bi", "quadrupole_coupling_size_MHz": 225, "highest_NQR_line_MHz": 37.2}, "Bi4": {"Vzz_1e21_V_per_m2": -17.9, "asymmetry": 0.04, "Vzz_axis": "towards a neighbouring Ba", "isotope": "209Bi", "quadrupole_coupling_size_MHz": 183, "highest_NQR_line_MHz": 30.5}}}, "structure": {"cell": {"a": 7.6, "b": 17.185, "c": 9.991}, "sites": [["Ba", "2a", 0, 0, 0], ["Ba", "4d", 0, 0.1254, 0.3805], ["Ba", "4e", 0.5, 0.1263, 0.1275], ["Sr", "2b", 0.5, 0, 0.511], ["Sr", "8f", 0.25, 0.1664, 0.7525], ["Bi", "2a", 0, 0, 0.6487], ["Bi", "2b", 0.5, 0, 0.8554], ["Bi", "4d", 0, 0.1974, 0.057], ["Bi", "4e", 0.5, 0.193, 0.4531]], "relaxed_in": "r²SCAN+rVV10", "starting_structure": "a calculated one from the Alexandria database"}, "ground_state": {"method": "r²SCAN+rVV10", "program": "dft", "energy_above_hull_meV_per_atom": 9, "magnetic_order": "ferromagnetic"}, "notes_on_the_results": {"notes": ["By Löwdin's projections, Bi1's p orbital along the axis of Vzz holds 1.31 electrons, and the two across it 1.30 each on average; Bi3's p orbital along the axis of Vzz holds 1.32 electrons, and the two across it 1.30 each on average; Bi4's p orbital along the axis of Vzz holds 1.32 electrons, and the two across it 1.31 each on average. These counts move charge from anions to cations, so they compare only between sites with like neighbours, and to about 0.03 electron. In our tests an imbalance of under 0.2 electron followed the gradient poorly.", "At Ba1, Ba2, Ba3, Sr1 and Sr2, a coarser mesh of k-points may change the gradient by up to a quarter, or by 0.04 × 10²¹ V/m² where it is small.", "The remaining notes are on the crystal's structure and ground state.", "DFT often gives a metal weak moments that the real one lacks, so this one's may not be real.", "The ground state's bands, in r²SCAN+rVV10, touch or overlap only slightly, and that functional can close a real gap."]}, "run_times": {"this_property": ["r²SCAN+rVV10 single point with electric field gradients, 2 runs (16 atoms, spin-polarised, 800 eV cutoff): 5.6 min (175 k-points) and 13 min (300 k-points) on 16 vCPUs (AMD EPYC).", "r²SCAN+rVV10 single point (16 atoms, 175 k-points, spin-polarised): 2.1 min on 16 vCPUs (AMD EPYC).", "Together these used 5.6 vCPU-hours."]}}